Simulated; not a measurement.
{"formula": "BaRhPdSb2", "space_group": "P4/nmm", "property": "optical response and colour of a metal", "method": {"name": "r²SCAN", "program": "dft", "known_error": "In our tests on 21 metals, its reflectance near 633 nm missed the measured one by 4 percentage points in the median, but by 19 to 28 in copper, TiN and AuAl₂, and in an earlier test by 38 in VN."}, "notes": ["The spectrum is that of independent particles, without local fields or spin–orbit coupling. The free electrons' damping isn't calculated, but taken as 0.1 eV. The transitions between bands are smeared by 0.1 eV, and their lifetimes, which would smooth peaks and dips, are left out.", "A reflectance is a flat surface's at normal incidence, and the colour is that of its mirror reflection in daylight. They and ε are means over polarisations. The film is free-standing and has that mean ε, and the sunlight is AM1.5G. The sphere is far smaller than the wavelength, and a value for a range is a mean over photon energy.", "The lowest plasmon is taken as the first energy at which ε₁ rises through zero with an ε₂ under 2, or under 5 if that zero is sharp. The strongest peak of energy loss can lie far higher. Over 8 eV ε₁ often grazes zero, so the plasmon can be many eV wide, and another zero could have counted. Its energy hasn't been tested against measurement."], "caution": "The crystal's structure or ground state is in some doubt; see the notes after the results.", "values": {"unscreened_plasma_energy_of_free_electrons_eV": 4.05, "least_unscreened_plasma_energy_over_polarisations_eV": 1.17, "polarisation_of_plasmon_and_onset": "across c", "lowest_plasmon_eV": 12.32, "interband_onset_eV": null, "reflectance_percent": {"450 nm": 37, "550 nm": 41, "633 nm": 49, "650 nm": 50}, "permittivity_at_633_nm": {"ε1": -2.8, "ε2": 9.8}, "interband_ε2": {"0.5 eV": 32, "0.75 eV": 31, "1 eV": 26, "1.25 eV": 22, "1.5 eV": 15, "2 eV": 9.5, "3 eV": 7.0, "5 eV": 8.0}, "plasmonic_quality_−ε1/ε2_at_633_nm": 0.28, "colour_CIELAB": {"L*": 71, "a*": 6, "b*": 6, "C*": 9}, "sunlight_absorbed_by_an_opaque_piece_percent": 45, "daylight_through_a_10_nm_film_percent": 45, "width_of_hyperbolic_range_eV": 0.15, "absorption_of_a_small_sphere_in_water_um2_per_um3": {"400 to 700 nm": 25, "700 to 1350 nm": 7.4}, "mean_interband_ε2_from_800_to_2500_nm": 25}, "structure": {"origin_choice": 2, "cell": {"a": 4.697, "c": 10.887}, "sites": [["Ba", "2c", 0.25, 0.25, 0.2471], ["Rh", "2a", 0.75, 0.25, 0], ["Pd", "2c", 0.25, 0.25, 0.6294], ["Sb", "2b", 0.75, 0.25, 0.5], ["Sb", "2c", 0.25, 0.25, 0.8844]], "relaxed_in": "r²SCAN", "starting_structure": "a calculated one from the Open Quantum Materials Database"}, "ground_state": {"method": "r²SCAN", "program": "dft", "energy_above_hull_meV_per_atom": 32, "magnetic_order": "none"}, "notes_on_the_results": {"notes": ["The free electrons' plasma energy is 4.05 eV (4.9 across c and 1.2 along c). The plasmon is given for light polarised across c, where the crystal conducts best. That polarisation's ε₁ first rises through zero at 2.46 eV, but with an ε₂ of 8.6 that is too damped to count as a plasmon. The lowest zero that is sharp, or has little loss, is the plasmon at 12.32 eV.", "Up to 8 eV, the mean ε₂ of the transitions between bands has a local peak of 8.1 at 5.1 eV. For light polarised across c, the ε₂ of the transitions between bands is already over 1 at 0.3 eV, the lowest energy that is looked at, so no onset is given. A clear window, in which it stays under 1 just above the plasmon, is looked for only where the plasmon lies under 5 eV.", "At 633 nm, depending on the polarisation, it reflects 51% across c and 45% along c, a contrast of 6 points.", "The absorption of a small sphere of it in water has no strong, clear peak between 0.5 and 5 eV. The sphere's plasmon needs ε₁ near −3.5 and a small ε₂.", "From 0.3 eV, the lowest energy that is looked at, to 0.45 eV the crystal is hyperbolic: ε₁ is negative for one polarisation and positive for another, and in both larger in size than ε₂. The loss matters least at 0.34 eV, where ε is −216 + 117i across c and 40 + 27i along c. Its upper end is set by the positive ε₁, and just beyond it ε is 39 + 39i along c.", "The remaining notes are on the crystal's structure and ground state.", "Another structure of this formula, one from OQMD in space group P4/nmm too but with its atoms arranged differently, lies 31 meV per atom below the crystal."]}, "run_times": {"this_property": ["r²SCAN single point with independent-particle optics (10 atoms, 256 k-points, 128-point k-mesh for the optics, 176 bands, k·p interpolation between the k-points): 2.0 min on 4 vCPUs (AMD EPYC)."]}}